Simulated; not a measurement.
{"formula": "MgWO4", "space_group": "P2/c", "property": "the electronic and static permittivities, Born charges and optical vibrations at Γ", "method": {"name": "the dielectric response, starting from the crystal as relaxed in r²SCAN", "program": "our DFT code", "run_in": "r²SCAN", "as_run": ["Our DFT code calculated the response to a field and the vibrations at Γ by perturbation theory in r²SCAN, for the relaxed crystal."], "by_quantity": ["birefringence: r²SCAN, of the electrons alone, at long wavelengths; in size", "refractive index: r²SCAN, of the electrons alone, at long wavelengths"], "in_general": "Perturbation theory gives the electronic permittivity and, except in most magnets, the Born charges. Where it can't take the ground state's functional, another stands in. Harmonic vibrations give the ions' part. Against measurements, r²SCAN's electronic permittivity was typically 5% off (HSE06's 2%), at worst 31% high or 66% low, and the top frequency 3%. Across 120 crystals, r²SCAN's static permittivity was typically 4% off below 20, and 21% above. Our DFT code gives the electrons' response and force constants. A repeat uses VASP. Our own scripts take slopes where runs give only forces or Berry phases, impose symmetry and sum rules, find the modes, and apply Gonze and Lee's formulas."}, "notes": ["Our DFT code calculated the response to a field and the vibrations at Γ by perturbation theory in r²SCAN, for the relaxed crystal."], "structure": {"cell": {"a": 4.685, "b": 5.687, "c": 4.923, "beta": 90.5}, "sites": [["Mg", "2e", 0, 0.1712, 0.25], ["W", "2f", 0.5, 0.6827, 0.25], ["O", "4g", 0.243, 0.1229, 0.5995], ["O", "4g", 0.284, 0.3925, 0.0634]], "relaxed_in": "r²SCAN", "starting_structure": "a measured one from the Crystallography Open Database"}, "values": {"electronic_permittivity": 4.1, "static_permittivity": 13.3, "refractive_index": 2.025, "birefringence": 0.211, "lowest_optical_vibration_at_Γ_in_cm⁻¹": 98, "highest_vibration_at_Γ_without_the_longitudinal_shift_in_cm⁻¹": 921, "highest_vibration_at_Γ_with_the_longitudinal_shift_in_cm⁻¹": 924}, "notes_on_the_results": {"notes": ["Electronic permittivity ε∞, with the ions held: 3.98 along b, and from 3.73 to 4.60 in the plane of a and c, with a mean of 4.10. Well below the gap and above the vibrations, the mean gives a refractive index of 2.025, and the birefringence is 0.211.", "Born charges in e, as means over directions: Mg +2.64 (principal values +2.34, +2.48 and +3.10), W +5.73 (principal values +4.42, +5.51 and +7.26), O1 −2.00 (principal values −3.69, −1.28 and −1.03), O2 −2.19 (principal values −3.67, −1.90 and −0.98).", "Static permittivity, with the ions free and the cell held: 10.9 along b, and from 10.9 to 18.2 in the plane of a and c, with a mean of 13.3. Of the 9.23 that the ions add to the mean, 2.17 comes from the vibration at 245 cm⁻¹ (kinetic energy 77% O and 19% W), 1.14 from that at 302 cm⁻¹ (74% Mg and 18% O) and 1.00 from that at 569 cm⁻¹ (89% O and 10% W). The lowest vibration that adds 0.1 or more is at 197 cm⁻¹ (71% O and 23% Mg), and adds 0.45. The polar vibrations' mean frequency, weighted by what each adds and taken over inverse squares, is 303 cm⁻¹.", "Optical vibrations at Γ, without the longitudinal shift, run from 98 to 921 cm⁻¹, and number 33. The lowest one's kinetic energy is 90% W, and the highest one's 96% O. With the field that a long polar wave brings, the highest frequency in any direction is 924 cm⁻¹."]}, "run_times": {"this_calculation": ["Our DFT code, r²SCAN DFPT Γ-point phonons, permittivity and Born charges with their ground state (12 atoms, 72 k-points, 288-point k-mesh for the field's response in a reduced basis): 6.3 min on 16 vCPUs (Intel Xeon)."]}}